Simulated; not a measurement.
{"formula": "Ba2PdAu3Sn4", "space_group": "P-4m2", "property": "Bader charges", "method": {"name": "r²SCAN, with Bader's analysis of the density", "program": "our DFT code", "known_error": "In our tests on over 100 crystals, our DFT code's and VASP's mean charges of an element differed by 0.01 e in the median, and by about 0.3 e at most, in perchlorates, where our DFT code's match a calculation with all the electrons."}, "notes": ["Sites are numbered by element in the order of the structure's list, and are given only where an element's atoms differ by 0.05 e or more.", "A Bader charge is not an oxidation state: in a salt it's usually smaller, and in an alloy it also counts how the atoms share the space.", "Our own script averages the atoms' charges, and gives any maximum of the density on a bond between two like atoms of a non-metal or metalloid to those atoms.", "Electrons between the atoms, as in an electride, count as an atom's unless the density has a maximum there.", "The values leave out spin–orbit coupling."], "values": {"mean_charges_e": {"Ba": 1.32, "Pd": -0.68, "Au": -1.02, "Sn": 0.28}, "charges_of_unlike_sites_e": {"Au1": -0.91, "Au2": -1.08}, "mean_basin_volumes_Å3": {"Ba": 26.9, "Pd": 23.7, "Au": 28.1, "Sn": 24.3}}, "structure": {"cell": {"a": 4.817, "c": 11.149}, "sites": [["Ba", "2g", 0, 0.5, 0.2435], ["Pd", "1a", 0, 0, 0], ["Au", "1b", 0.5, 0.5, 0], ["Au", "2g", 0, 0.5, 0.6342], ["Sn", "1c", 0.5, 0.5, 0.5], ["Sn", "1d", 0, 0, 0.5], ["Sn", "2g", 0, 0.5, 0.8833]], "relaxed_in": "r²SCAN", "starting_structure": "a calculated one from the Alexandria database"}, "ground_state": {"method": "r²SCAN", "program": "our DFT code", "energy_above_hull_meV_per_atom": 5, "magnetic_order": "none"}, "run_times": {"this_property": ["Our DFT code, r²SCAN single point with Bader charges (10 atoms, 384 k-points): 54 s on 4 vCPUs (AMD EPYC)."]}}